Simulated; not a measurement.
{"formula": "Ti8N5", "space_group": "P-4m2", "property": "plasma frequency and Fermi velocity", "method": {"name": "r²SCAN", "program": "The DFT code and BoltzTraP2 26.3.1", "known_error": "In our tests on 28 metals, its plasma frequencies missed the measured ones by 13% in the median and were mostly too high, most of all in the magnets Fe and FeSn, at 1.7 and 2.6 times the measured."}, "notes": ["BoltzTraP2 interpolated the bands from 354 irreducible k-points. The sums over the Fermi surface are at 300 K, without spin–orbit coupling. The plasma frequency is Drude's, unscreened. All electrons are taken to have one mean free path λ, which isn't calculated. Correlations that make electrons heavier are left out."], "structure": {"cell": {"a": 4.181, "c": 8.579}, "sites": [["Ti", "2e", 0, 0, 0.2409], ["Ti", "2f", 0.5, 0.5, 0.256], ["Ti", "2g", 0, 0.5, 0.0156], ["Ti", "2g", 0, 0.5, 0.4854], ["N", "1a", 0, 0, 0], ["N", "1b", 0.5, 0.5, 0], ["N", "1c", 0.5, 0.5, 0.5], ["N", "2g", 0, 0.5, 0.2488]], "relaxed_in": "r²SCAN", "starting_structure": "a calculated one from the Materials Project"}, "values": {"plasma_frequency_eV": 2.83, "rms_fermi_velocity_1e5_m_per_s": 2.79, "resistivity_times_mean_free_path_1e-16_ohm_m2": 20.2, "lowest_plasma_frequency_eV": 2.81, "highest_plasma_frequency_eV": 2.87, "resistivity_times_mean_free_path_along_best_axis_1e-16_ohm_m2": 19.9, "resistivity_times_mean_free_path_along_worst_axis_1e-16_ohm_m2": 20.7}, "ground_state": {"method": "r²SCAN", "program": "dft", "energy_above_hull_meV_per_atom": 44, "magnetic_order": "none"}, "notes_on_the_results": {"notes": ["The plasma frequency is 2.81 eV in the ab plane and 2.87 along c, with a root mean square of 2.83.", "The resistivity times λ is 19.9 × 10⁻¹⁶ Ω m² in the ab plane and 20.7 along c, with a harmonic mean of 20.2."]}, "run_times": {"this_property": ["r²SCAN single point with band energies (13 atoms, 294 k-points, bands at 60 k-points): 14 s on 4 vCPUs (AMD EPYC).", "r²SCAN single point with band energies, 4 runs (13 atoms, 294 k-points): from 12 s (bands at 140 k-points) to 20 s (bands at 320 k-points) on 16 vCPUs (AMD EPYC), summing to 67 s.", "BoltzTraP2, band interpolation and Boltzmann transport, 3 runs (13 atoms, 6 bands): from 4 s (140 irreducible k-points) to 5 s (60 irreducible k-points) on 4 vCPUs (Intel Xeon), summing to 13 s.", "Together these used 20 vCPU-minutes."]}}